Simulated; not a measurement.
{"formula": "LaAlF6", "space_group": "Fm-3m", "property": "orbital make-up of the electronic states", "method": {"name": "r²SCAN, with Löwdin's projections of the states", "program": "our DFT code", "known_error": "In our tests on 61 crystals, our DFT code and VASP agreed within 0.05 eV on a centre and 1 point on a share nine times in ten, but another choice of orbitals often changes a share by 10 to 60% of itself, and typically moves a centre by 0.1 eV, or by 0.3 for an early metal's d and 0.7 for a metal's p."}, "notes": ["Our DFT code projects the states on free atoms' orbitals, made orthogonal by Löwdin's method, and our own script averages over energy, so counts and shares are approximate.", "A shell's centre is the mean energy of the middle 80% of its filled states, over all its element's atoms, and its marks are the means around their 10% and 90% points. Its count includes its share of the bonds, so a formally empty shell has one too.", "What a shell has below the lowest energy that is counted, as in the 2s bands of N, O and F, is left out, so its count can be short.", "Energies are from the valence-band top, and states are counted down to −12 eV. A shell may have gaps between its marks, so its centre is a mean and needn't be a level. Weight in a distant band can pull a mark far out, and the centre too.", "The shares of the highest filled and the lowest empty state are means over any states that are degenerate with them. Those within 0.3 eV can differ, since a flatter band nearby can outweigh that state.", "The rest of the states lies in shells that aren't named, such as most elements' outer s, or in no orbital, as between the atoms. Most metals' empty p shells aren't projected on, so their neighbours' counts and shares take in part of that weight.", "The d shell of La is wide enough to take in part of the neighbours' states, so its weight in the filled states can be too high.", "The f shell of La is empty in the free atom, so its count is mixed in from other states, and its weight in the filled states depends much on the projection.", "r²SCAN puts the empty f levels of La too low, so their share of the lowest empty states can be too high.", "The remaining notes are on the crystal's structure and ground state.", "The gap of a halide in r²SCAN is typically 25 to 35% too narrow, by our tests."], "structure": {"cell": {"a": 8.28}, "sites": [["La", "4a", 0, 0, 0], ["Al", "4b", 0.5, 0.5, 0.5], ["F", "24e", 0.2817, 0, 0]], "relaxed_in": "r²SCAN", "starting_structure": "a calculated one from the Alexandria database"}, "values": {"filled_shells": {"La 5d": {"electrons_per_atom": 0.8, "centre_eV": -1.9, "lower_mark_eV": -3.6, "upper_mark_eV": -0.7}, "La 4f": {"electrons_per_atom": 0.2, "centre_eV": -1.3, "lower_mark_eV": -2.7, "upper_mark_eV": -0.4}, "Al 3p": {"electrons_per_atom": 0.5, "centre_eV": -2.73, "lower_mark_eV": -3.2, "upper_mark_eV": -1.5}, "F 2p": {"electrons_per_atom": 5.6, "centre_eV": -1.31, "lower_mark_eV": -3.1, "upper_mark_eV": -0.2}}, "shares_within_0.3_eV_of_the_valence_band_top_percent": {"F 2p": 99, "the rest": 1}, "shares_within_0.3_eV_of_the_conduction_band_bottom_percent": {"La 4f": 99, "F 2p": 1}, "shares_of_the_highest_filled_state_percent": {"F 2p": 100}, "shares_of_the_lowest_empty_state_percent": {"La 4f": 100}}, "ground_state": {"method": "r²SCAN", "program": "our DFT code", "energy_above_hull_meV_per_atom": 88, "magnetic_order": "none"}, "run_times": {"this_property": ["Our DFT code, r²SCAN single point with density of states (8 atoms, 6×6×6 k-mesh, 12×12×12 k-mesh for the density of states): 11 s on 4 vCPUs (AMD EPYC)."]}}